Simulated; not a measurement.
{"formula": "C12H20O4", "space_group": "P2_1", "property": "electric field gradients and quadrupole couplings", "method": {"name": "r²SCAN+rVV10", "program": "dft", "known_error": "In our tests on 74 crystals, 83 quadrupole couplings of various elements lay typically 10% from the measured ones, and within 25% four times in five, though small ones can be far off."}, "notes": ["The gradients are for atoms at rest. Vzz is the tensor's principal value of largest size. A coupling is the size of eQVzz/h, for the isotope's tabulated quadrupole moment Q (Stone, IAEA, INDC(NDS)-0833, 2021). A site's number counts its element's sites in the structure's order.", "Our tests had no ²H. Where water or a CH₃, NH₃ or NH₄ group turns, a measured coupling is an average, and can be far smaller.", "The remaining notes are on the crystal's structure and ground state.", "In a crystal of molecules, the gap in r²SCAN+rVV10 was typically 35 to 45% narrower than by G₀W₀ in our tests."], "caution": "Some of these results are doubtful; see the notes after them.", "values": {"sites": {"C1": {"Vzz_1e21_V_per_m2": 3.68, "asymmetry": 0.08}, "C2": {"Vzz_1e21_V_per_m2": 3.58, "asymmetry": 0.18}, "C3": {"Vzz_1e21_V_per_m2": 3.53, "asymmetry": 0.11}, "C4": {"Vzz_1e21_V_per_m2": 0.36, "asymmetry": 0.74}, "C5": {"Vzz_1e21_V_per_m2": -0.73, "asymmetry": 0.15}, "C6": {"Vzz_1e21_V_per_m2": 3.45, "asymmetry": 0.04}, "C7": {"Vzz_1e21_V_per_m2": 0.77, "asymmetry": 0.45}, "C8": {"Vzz_1e21_V_per_m2": 3.5, "asymmetry": 0.05}, "C9": {"Vzz_1e21_V_per_m2": 3.75, "asymmetry": 0.13}, "C10": {"Vzz_1e21_V_per_m2": -0.45, "asymmetry": 0.57}, "C11": {"Vzz_1e21_V_per_m2": -0.67, "asymmetry": 0.33}, "C12": {"Vzz_1e21_V_per_m2": 3.71, "asymmetry": 0.14}, "H1": {"Vzz_1e21_V_per_m2": 2.54, "asymmetry": 0.06, "isotope": "2H", "quadrupole_coupling_size_MHz": 0.176, "highest_NQR_line_MHz": 0.134}, "H2": {"Vzz_1e21_V_per_m2": 3.42, "asymmetry": 0.18, "isotope": "2H", "quadrupole_coupling_size_MHz": 0.236, "highest_NQR_line_MHz": 0.188}, "H3": {"Vzz_1e21_V_per_m2": 2.57, "asymmetry": 0.05, "isotope": "2H", "quadrupole_coupling_size_MHz": 0.178, "highest_NQR_line_MHz": 0.135}, "H4": {"Vzz_1e21_V_per_m2": 2.61, "asymmetry": 0.0, "isotope": "2H", "quadrupole_coupling_size_MHz": 0.18, "highest_NQR_line_MHz": 0.135}, "H5": {"Vzz_1e21_V_per_m2": 2.51, "asymmetry": 0.06, "isotope": "2H", "quadrupole_coupling_size_MHz": 0.174, "highest_NQR_line_MHz": 0.133}, "H6": {"Vzz_1e21_V_per_m2": 2.7, "asymmetry": 0.02, "isotope": "2H", "quadrupole_coupling_size_MHz": 0.187, "highest_NQR_line_MHz": 0.141}, "H7": {"Vzz_1e21_V_per_m2": 2.74, "asymmetry": 0.01, "isotope": "2H", "quadrupole_coupling_size_MHz": 0.189, "highest_NQR_line_MHz": 0.142}, "H8": {"Vzz_1e21_V_per_m2": 2.52, "asymmetry": 0.05, "isotope": "2H", "quadrupole_coupling_size_MHz": 0.174, "highest_NQR_line_MHz": 0.133}, "H9": {"Vzz_1e21_V_per_m2": 2.69, "asymmetry": 0.0, "isotope": "2H", "quadrupole_coupling_size_MHz": 0.186, "highest_NQR_line_MHz": 0.139}, "H10": {"Vzz_1e21_V_per_m2": 2.72, "asymmetry": 0.03, "isotope": "2H", "quadrupole_coupling_size_MHz": 0.188, "highest_NQR_line_MHz": 0.143}, "H11": {"Vzz_1e21_V_per_m2": 2.85, "asymmetry": 0.04, "isotope": "2H", "quadrupole_coupling_size_MHz": 0.197, "highest_NQR_line_MHz": 0.149}, "H12": {"Vzz_1e21_V_per_m2": 2.68, "asymmetry": 0.04, "isotope": "2H", "quadrupole_coupling_size_MHz": 0.185, "highest_NQR_line_MHz": 0.141}, "H13": {"Vzz_1e21_V_per_m2": 2.52, "asymmetry": 0.06, "isotope": "2H", "quadrupole_coupling_size_MHz": 0.174, "highest_NQR_line_MHz": 0.133}, "H14": {"Vzz_1e21_V_per_m2": 2.7, "asymmetry": 0.02, "isotope": "2H", "quadrupole_coupling_size_MHz": 0.187, "highest_NQR_line_MHz": 0.141}, "H15": {"Vzz_1e21_V_per_m2": 2.49, "asymmetry": 0.06, "isotope": "2H", "quadrupole_coupling_size_MHz": 0.172, "highest_NQR_line_MHz": 0.132}, "H16": {"Vzz_1e21_V_per_m2": 2.62, "asymmetry": 0.01, "isotope": "2H", "quadrupole_coupling_size_MHz": 0.181, "highest_NQR_line_MHz": 0.136}, "H17": {"Vzz_1e21_V_per_m2": 2.61, "asymmetry": 0.07, "isotope": "2H", "quadrupole_coupling_size_MHz": 0.18, "highest_NQR_line_MHz": 0.138}, "H18": {"Vzz_1e21_V_per_m2": 2.72, "asymmetry": 0.03, "isotope": "2H", "quadrupole_coupling_size_MHz": 0.188, "highest_NQR_line_MHz": 0.142}, "H19": {"Vzz_1e21_V_per_m2": 2.74, "asymmetry": 0.07, "isotope": "2H", "quadrupole_coupling_size_MHz": 0.189, "highest_NQR_line_MHz": 0.145}, "H20": {"Vzz_1e21_V_per_m2": 2.73, "asymmetry": 0.02, "isotope": "2H", "quadrupole_coupling_size_MHz": 0.188, "highest_NQR_line_MHz": 0.142}, "O1": {"Vzz_1e21_V_per_m2": -18.2, "asymmetry": 0.91, "Vzz_axis": "at 90° to its shortest bond (to C)", "isotope": "17O", "quadrupole_coupling_size_MHz": 11.3, "highest_NQR_line_MHz": 3.03}, "O2": {"Vzz_1e21_V_per_m2": -16.7, "asymmetry": 0.85, "Vzz_axis": "at 87° to the line to its nearest atom, an H", "isotope": "17O", "quadrupole_coupling_size_MHz": 10.4, "highest_NQR_line_MHz": 2.81}, "O3": {"Vzz_1e21_V_per_m2": -18.3, "asymmetry": 0.9, "Vzz_axis": "at 90° to its shortest bond (to C)", "isotope": "17O", "quadrupole_coupling_size_MHz": 11.3, "highest_NQR_line_MHz": 3.04}, "O4": {"Vzz_1e21_V_per_m2": -18.5, "asymmetry": 0.92, "Vzz_axis": "at 90° to its shortest bond (to C)", "isotope": "17O", "quadrupole_coupling_size_MHz": 11.4, "highest_NQR_line_MHz": 3.06}}}, "structure": {"cell": {"a": 10.313, "b": 5.06, "c": 11.112, "beta": 112.23}, "sites": [["C", "2a", 0.0004, 0, 0.1747], ["C", "2a", 0.0396, 0.2245, 0.7944], ["C", "2a", 0.1419, 0.7317, 0.4141], ["C", "2a", 0.1551, 0.0534, 0.251], ["C", "2a", 0.1752, 0.6809, 0.5568], ["C", "2a", 0.1867, 0.0109, 0.394], ["C", "2a", 0.1939, 0.1687, 0.8633], ["C", "2a", 0.3305, 0.7306, 0.6281], ["C", "2a", 0.3676, 0.0118, 0.6021], ["C", "2a", 0.4422, 0.5093, 0.1817], ["C", "2a", 0.4776, 0.5607, 0.3262], ["C", "2a", 0.4893, 0.233, 0.1626], ["H", "2a", 0.0229, 0.5796, 0.1767], ["H", "2a", 0.0105, 0.6891, 0.9835], ["H", "2a", 0.064, 0.6438, 0.7984], ["H", "2a", 0.1159, 0.8193, 0.5922], ["H", "2a", 0.1258, 0.1506, 0.4281], ["H", "2a", 0.1466, 0.4803, 0.5735], ["H", "2a", 0.1833, 0.2535, 0.2322], ["H", "2a", 0.2004, 0.5913, 0.3775], ["H", "2a", 0.2171, 0.9143, 0.2188], ["H", "2a", 0.2222, -0.0204, 0.8329], ["H", "2a", 0.2197, 0.1628, 0.9679], ["H", "2a", 0.2557, 0.3245, 0.8422], ["H", "2a", 0.3062, 0.1499, 0.6363], ["H", "2a", 0.3296, 0.5292, 0.1253], ["H", "2a", 0.392, 0.5937, 0.5932], ["H", "2a", 0.4201, 0.4235, 0.3644], ["H", "2a", 0.4275, 0.0855, 0.1907], ["H", "2a", 0.4503, 0.761, 0.3448], ["H", "2a", 0.4753, 0.1974, 0.0615], ["H", "2a", 0.4958, 0.6544, 0.1436], ["O", "2a", 0.0043, 0.1991, 0.6576], ["O", "2a", 0.0326, 0.5112, 0.9621], ["O", "2a", 0.3322, 0.0496, 0.4659], ["O", "2a", 0.3654, 0.6905, 0.7635]], "relaxed_in": "r²SCAN+rVV10", "starting_structure": "a measured one from the Crystallography Open Database"}, "ground_state": {"method": "r²SCAN+rVV10", "program": "dft", "energy_above_hull_meV_per_atom": 148, "magnetic_order": "none"}, "notes_on_the_results": {"notes": ["By Löwdin's projections, O1's p orbital along the axis of Vzz holds 1.88 electrons, and the two across it 1.43 each on average; O3's p orbital along the axis of Vzz holds 1.88 electrons, and the two across it 1.43 each on average; O4's p orbital along the axis of Vzz holds 1.88 electrons, and the two across it 1.43 each on average. These counts move charge from anions to cations, so they compare only between sites with like neighbours, and to about 0.03 electron. In our tests such counts followed large changes of a gradient, but not always those of about 10%.", "Where the asymmetry is near 1, Vzz's sign and axis say little.", "The remaining notes are on the crystal's structure and ground state.", "Its volume ends 5% smaller than in the measured structure from which it began. The calculation leaves out thermal and zero-point expansion."]}, "run_times": {"this_property": ["r²SCAN+rVV10 single point with electric field gradients (72 atoms, 80 k-points): 21 s on 16 vCPUs (AMD EPYC).", "r²SCAN+rVV10 single point (72 atoms, 80 k-points): 29 s on 16 vCPUs (AMD EPYC).", "Together these used 13 vCPU-minutes."]}}